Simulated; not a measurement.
{"formula": "Ba2LaPt", "space_group": "Amm2", "property": "plasma frequency and Fermi velocity", "method": {"name": "r²SCAN+rVV10", "program": "The DFT code and BoltzTraP2 26.3.1", "known_error": "In our tests on 28 metals, its plasma frequencies missed the measured ones by 13% in the median and were mostly too high, most of all in the magnets Fe and FeSn, at 1.7 and 2.6 times the measured."}, "notes": ["BoltzTraP2 interpolated the bands from 570 irreducible k-points. The sums over the Fermi surface are at 300 K, without spin–orbit coupling. The plasma frequency is Drude's, unscreened. All electrons are taken to have one mean free path λ, which isn't calculated. Correlations that make electrons heavier are left out.", "These are the figures of the magnetic order that is given, and can change much with that order."], "caution": "The crystal's structure or ground state is in some doubt; see the notes after the results.", "structure": {"cell": {"a": 4.009, "b": 4.313, "c": 19.721}, "sites": [["Ba", "2a", 0, 0, 0], ["Ba", "2b", 0.5, 0, 0.3112], ["La", "2a", 0, 0, 0.6594], ["Pt", "2b", 0.5, 0, 0.1443]], "relaxed_in": "r²SCAN+rVV10", "starting_structure": "a calculated one from the Alexandria database"}, "values": {"plasma_frequency_eV": 2.14, "rms_fermi_velocity_1e5_m_per_s": 3.05, "resistivity_times_mean_free_path_1e-16_ohm_m2": 35.7, "lowest_plasma_frequency_eV": 1.9, "highest_plasma_frequency_eV": 2.38, "resistivity_times_mean_free_path_along_best_axis_1e-16_ohm_m2": 29.0, "resistivity_times_mean_free_path_along_worst_axis_1e-16_ohm_m2": 45.3, "spin_polarisation_of_current_percent": -1}, "ground_state": {"method": "r²SCAN+rVV10", "program": "dft", "energy_above_hull_meV_per_atom": 97, "magnetic_order": "ferromagnetic", "kind_of_order_is_decided_in_this_method": false}, "notes_on_the_results": {"notes": ["The plasma frequency is 2.38 eV along b, 2.11 along a and 1.90 along c, with a root mean square of 2.14.", "The resistivity times λ is 29.0 × 10⁻¹⁶ Ω m² along b, 36.3 along a and 45.3 along c, with a harmonic mean of 35.7.", "The mean plasma frequency is 1.50 eV for the majority spin and 1.52 eV for the minority spin, which add in squares. In these sums the two spins have 0.38 and 0.43 states per eV and atom, with root-mean-square velocities of 3.13 and 2.97 × 10⁵ m/s. With one relaxation time, the current's spin polarisation is 1%, in favour of the minority spin.", "The remaining notes are on the crystal's structure and ground state.", "Another structure of this formula, one from Alexandria in space group P4/nmm, lies 74 meV per atom below the crystal.", "The magnetic order is undecided, since a rougher run with opposed spins, which are slight within the atomic spheres, ended near or below parallel spins and wasn't followed up. DFT often gives a metal weak moments that the real one lacks, so this one's may not be real."]}, "run_times": {"this_property": ["r²SCAN+rVV10 single point with band energies, 5 runs (4 atoms, 1,248 k-points, spin-polarised): from 98 s (bands at 320 k-points) to 2.2 min (bands at 216 k-points) on 16 vCPUs (Intel Xeon), summing to 9.3 min.", "BoltzTraP2, band interpolation and Boltzmann transport, 3 runs (4 atoms, 10 bands): from 3 s (96 irreducible k-points) to 5 s (570 irreducible k-points) on 4 vCPUs (AMD EPYC), summing to 12 s.", "Together these used 2.5 vCPU-hours."]}}